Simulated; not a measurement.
{"formula": "NaCuZrSe3", "space_group": "Pnma", "property": "orbital make-up of the electronic states", "method": {"name": "r²SCAN, with Löwdin's projections of the states", "program": "our DFT code", "known_error": "In our tests on 61 crystals, our DFT code and VASP agreed within 0.05 eV on a centre and 1 point on a share nine times in ten, but another choice of orbitals often changes a share by 10 to 60% of itself, and typically moves a centre by 0.1 eV, or by 0.3 for an early metal's d and 0.7 for a metal's p."}, "notes": ["Our DFT code projects the states on free atoms' orbitals, made orthogonal by Löwdin's method, and our own script averages over energy, so counts and shares are approximate.", "A shell's centre is the mean energy of the middle 80% of its filled states, over all its element's atoms, and its marks are the means around their 10% and 90% points. Its count includes its share of the bonds, so a formally empty shell has one too.", "Energies are from the valence-band top, and states are counted down to −12 eV, or −17 for Zr 4d and Se 4p. A shell may have gaps between its marks, so its centre is a mean and needn't be a level. Weight in a distant band can pull a mark far out, and the centre too.", "The shares of the highest filled and the lowest empty state are means over any states that are degenerate with them. Those within 0.3 eV can differ, since a flatter band nearby can outweigh that state.", "The rest of the states lies in shells that aren't named, such as most elements' outer s, or in no orbital, as between the atoms. Most metals' empty p shells aren't projected on, so their neighbours' counts and shares take in part of that weight.", "These states are calculated without spin–orbit coupling, which would split Se 4p.", "The remaining notes are on the crystal's structure and ground state.", "r²SCAN puts Cu's and Ag's filled d levels too high, so such a compound's gap is typically 0.6 to 1.1 eV too narrow, and can close."], "structure": {"cell": {"a": 13.595, "b": 3.852, "c": 10.323}, "sites": [["Na", "4c", 0.2281, 0.25, 0.0443], ["Cu", "4c", 0.493, 0.25, 0.5907], ["Zr", "4c", 0.0099, 0.25, 0.3218], ["Se", "4c", 0.1037, 0.25, 0.5643], ["Se", "4c", 0.3633, 0.25, 0.7512], ["Se", "4c", 0.3955, 0.25, 0.3826]], "relaxed_in": "r²SCAN", "starting_structure": "a calculated one from the Materials Project"}, "values": {"filled_shells": {"Cu 3d": {"electrons_per_atom": 9.7, "centre_eV": -2.49, "lower_mark_eV": -4.0, "upper_mark_eV": -1.1}, "Zr 4d": {"electrons_per_atom": 2.7, "centre_eV": null, "lower_mark_eV": null, "upper_mark_eV": -1.4}, "Se 4p": {"electrons_per_atom": 4.8, "centre_eV": -3.14, "lower_mark_eV": -4.9, "upper_mark_eV": -1.1}}, "shares_within_0.3_eV_of_the_valence_band_top_percent": {"Se 4p": 51, "Cu 3d": 36, "Zr 4d": 11, "the rest": 2}, "shares_within_0.3_eV_of_the_conduction_band_bottom_percent": {"Zr 4d": 77, "Se 4p": 14, "Cu 3d": 2, "the rest": 7}, "shares_of_the_highest_filled_state_percent": {"Se 4p": 55, "Cu 3d": 33, "Zr 4d": 11, "the rest": 1}, "shares_of_the_lowest_empty_state_percent": {"Zr 4d": 76, "Se 4p": 12, "Cu 3d": 3, "the rest": 9}}, "ground_state": {"method": "r²SCAN", "program": "our DFT code", "energy_above_hull_meV_per_atom": 0, "magnetic_order": "none"}, "notes_on_the_results": {"notes": ["Part of Zr 4d lies far down, among the s bands, which pull its lower mark down to −9.3 eV, and can pull its centre too, which comes out at −3.47 eV, so neither is given as a value."]}, "run_times": {"this_property": ["Our DFT code, r²SCAN single point with density of states (24 atoms, 72 k-points, 360-point k-mesh for the density of states): 79 s on 16 vCPUs (AMD EPYC)."]}}